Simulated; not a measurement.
{"formula": "Mo5Cr11", "space_group": "Pm", "property": "relaxed structure and formation energy", "method": {"name": "r²SCAN", "program": "dft", "known_error": "On magnetic metals in our tests, it missed measured formation enthalpies by 0.08 eV per atom and volumes by 2% on average. Its competing phases and elements may have used any of our builds. Put on one zero, their energies agreed within 0.13 meV per atom in nine of ten, but about one magnetic run in fifty ended in another state."}, "notes": ["A learned potential took the relaxation's first steps, and DFT finished it. No distortion of lower symmetry was looked for, except any that an order of spins or orbitals brings, so the crystal may be unstable against one.", "The hull is built from a list of measured and predicted phases of these elements, in the same method. Most of those were relaxed by a learned potential and then loosely by DFT, which in a few left the potential's cell as it was.", "In our tests the cohesive energies of 22 transition metals missed by 0.4 eV per atom on average, and a compound carries its elements' errors in proportion.", "The states at the Fermi level are averaged over about 0.1 eV.", "A label such as Mo1 counts that element's sites, in the structure's order.", "The formation energy is relative to bcc Mo and antiferromagnetic bcc Cr.", "Our list of phases has no other structure of this formula, so none was compared.", "r²SCAN puts the magnetic metals Cr, Fe and Co too low in energy beside many of their compounds, so one that has been made can seem unstable, most of all where that element is among its competing phases. In our tests, the formation energies of CoSb, Co₂P, Zr₂Co, HfCo₂, FeGe, FeSi and Cr₃Si lay about 0.1 to 0.2 eV per atom above measured ones, but those of Pt's alloys with Cr or Fe (CrPt₃, FePt, FePt₃ and Fe₃Pt) lay about as far below.", "r²SCAN can give a metal moments that are too large, or that the real one lacks, and can choose the wrong order."], "structure": {"cell": {"a": 6.038, "b": 6.052, "c": 6.048, "beta": 90.06}, "sites": [["Mo", "1a", 0, 0, 0], ["Mo", "1a", 0.0009, 0, 0.4974], ["Mo", "1b", 0.4972, 0.5, 0.0006], ["Mo", "2c", 0.7486, 0.2504, 0.7485], ["Cr", "1a", 0.497, 0, 0.0017], ["Cr", "1a", 0.4978, 0, 0.4973], ["Cr", "1b", 0.4961, 0.5, 0.4973], ["Cr", "1b", 1.0007, 0.5, 0.0017], ["Cr", "1b", 1.0009, 0.5, 0.4972], ["Cr", "2c", 0.2492, 0.2505, 0.7484], ["Cr", "2c", 0.2495, 0.2507, 0.2504], ["Cr", "2c", 0.7481, 0.2507, 0.2495]], "relaxed_in": "r²SCAN", "before_relaxation": {"source": "a calculated one from the Alexandria database", "space_group": "Pm", "cell": {"a": 5.956, "b": 5.963, "c": 5.967, "beta": 90.19}, "sites": [["Mo", "1a", 0, 0, 0], ["Mo", "1a", 0.0003, 0, 0.4917], ["Mo", "1b", 0.4874, 0.5, 0.0024], ["Mo", "2c", 0.7407, 0.252, 0.743], ["Cr", "1a", 0.4913, 0, 0.0014], ["Cr", "1a", 0.4911, 0, 0.4911], ["Cr", "1b", 0.4881, 0.5, 0.493], ["Cr", "1b", 0.9962, 0.5, 0.0015], ["Cr", "1b", 0.9984, 0.5, 0.4916], ["Cr", "2c", 0.2451, 0.2525, 0.7436], ["Cr", "2c", 0.2462, 0.2526, 0.2494], ["Cr", "2c", 0.7416, 0.2521, 0.2477]]}}, "values": {"formation_energy_eV_per_atom": 0.115, "energy_above_hull_meV_per_atom": 115, "cohesive_energy_eV_per_atom": 4.04, "band_gap_eV": 0.0, "states_at_fermi_level_per_eV_per_atom": 0.22, "unenhanced_sommerfeld_coefficient_mJ_per_K2_per_mol_of_atoms": 0.53, "density_g_per_cm3": 7.9, "volume_Å3_per_atom": 13.81, "magnetic_order": "ferrimagnetic", "kind_of_order_is_decided_in_this_method": true, "net_moment_μB_per_formula_unit": 0.12, "dimensions_of_bonding": 3, "is_polar": true, "nearest_neighbours_Å": {"Cr–Cr": 2.59, "Mo–Cr": 2.61}, "neighbours": {"Mo1 and Mo2": "10 Cr (6 at 2.61 to 2.63 and 4 at 3.00 to 3.04 Å) and 4 Mo (2 at 2.63 and 2 at 3.01 to 3.04 Å)", "Mo3": "12 Cr (6 at 2.61 to 2.62 and 6 at 3.00 to 3.04 Å) and 2 Mo at 2.63 Å", "Mo4": "9 Cr (5 at 2.63 to 2.64 and 4 at 3.02 to 3.03 Å) and 5 Mo (3 at 2.63, 1 at 3.02 and 1 at 3.03 Å)", "Cr1 and Cr4": "8 Cr (6 at 2.61 to 2.62 and 2 at 3.00 to 3.05 Å) and 6 Mo (2 at 2.63 to 2.64 and 4 at 3.00 to 3.04 Å)", "Cr2, Cr3 and Cr5": "10 Cr (6 at 2.59 to 2.62 and 4 at 2.99 to 3.05 Å) and 4 Mo (2 at 2.63 and 2 at 3.00 to 3.04 Å)", "Cr6 and Cr8": "9 Cr (5 at 2.61 to 2.62 and 4 at 3.01 to 3.04 Å) and 5 Mo (3 at 2.61 to 2.63 and 2 at 3.02 to 3.03 Å)", "Cr7": "11 Cr (5 at 2.59 to 2.61 and 6 at 3.01 to 3.04 Å) and 3 Mo (2 at 2.61 and 1 at 2.62 Å)"}, "lowest_mixture_of_other_formulas": [{"formula": "Cr", "share_of_atoms": 0.688}, {"formula": "Mo", "share_of_atoms": 0.312}], "energy_above_that_mixture_meV_per_atom": 115}, "notes_on_the_results": {"notes": ["It has no gap, as the valence and conduction bands overlap, by at least 0.61 eV."]}, "run_times": {"relaxation_and_ground_state": ["The learned potential PET-OMat, first guess at the structure, which DFT may not use (16 atoms): 9 s on 4 vCPUs (Intel Xeon).", "r²SCAN single point, with its SCF unconverged (16 atoms, 48 k-points, spin-polarised): 11 min on 4 vCPUs (Intel Xeon).", "r²SCAN single point (16 atoms, 48 k-points, spin-polarised): 2.3 min on 16 vCPUs (AMD EPYC).", "r²SCAN relaxation, 3 runs (spin-polarised): from 2.2 min (32 atoms, 90 k-points, 11 steps) to 21 min (32 atoms, 210 k-points, 18 steps) on 16 vCPUs, summing to 27 min.", "r²SCAN single point, 56 runs: from 13 s (16 atoms, 200 k-points, light settings) to 8.7 min (32 atoms, 120 k-points, spin-polarised, light settings) on 16 vCPUs, summing to 75 min.", "r²SCAN single point with band energies, 3 runs (16 atoms, 392 k-points, spin-polarised): from 76 s (bands at 74 k-points) to 2.3 min (bands at 281 k-points) on 16 vCPUs, summing to 5.0 min.", "Together these used 30 vCPU-hours."]}}